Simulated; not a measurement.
{"formula": "Ti6CrRh5", "space_group": "Cmmm", "property": "plasma frequency and Fermi velocity", "method": {"name": "r²SCAN", "program": "The DFT code and BoltzTraP2 26.3.1", "known_error": "In our tests on 28 metals, its plasma frequencies missed the measured ones by 13% in the median and were mostly too high, most of all in the magnets Fe and FeSn, at 1.7 and 2.6 times the measured."}, "notes": ["BoltzTraP2 interpolated the bands from 3531 irreducible k-points. The sums over the Fermi surface are at 300 K, without spin–orbit coupling. The plasma frequency is Drude's, unscreened. All electrons are taken to have one mean free path λ, which isn't calculated. Correlations that make electrons heavier are left out.", "The remaining notes are on the crystal's structure and ground state.", "r²SCAN puts the magnetic metals Cr, Fe and Co too low in energy beside many of their compounds, so one that has been made can seem unstable, most of all where that element is among its competing phases."], "values": {"plasma_frequency_eV": 3.94, "rms_fermi_velocity_1e5_m_per_s": 3.1, "resistivity_times_mean_free_path_1e-16_ohm_m2": 10.7, "lowest_plasma_frequency_eV": 3.31, "highest_plasma_frequency_eV": 4.88, "resistivity_times_mean_free_path_along_best_axis_1e-16_ohm_m2": 7.3, "resistivity_times_mean_free_path_along_worst_axis_1e-16_ohm_m2": 14.4}, "structure": {"cell": {"a": 4.297, "b": 12.901, "c": 6.272}, "sites": [["Ti", "4k", 0, 0, 0.242], ["Ti", "8n", 0, 0.337, 0.2465], ["Cr", "2b", 0.5, 0, 0], ["Rh", "2c", 0.5, 0, 0.5], ["Rh", "4i", 0, 0.1681, 0], ["Rh", "4j", 0, 0.1673, 0.5]], "relaxed_in": "r²SCAN", "starting_structure": "a calculated one from the Alexandria database"}, "ground_state": {"method": "r²SCAN", "program": "dft", "energy_above_hull_meV_per_atom": 11, "magnetic_order": "none"}, "notes_on_the_results": {"notes": ["The plasma frequency is 4.88 eV along c, 3.43 along a and 3.31 along b, with a root mean square of 3.94. On their own k-mesh, these sums have 0.90 states per eV and atom at the Fermi level.", "The resistivity times λ is 7.30 × 10⁻¹⁶ Ω m² along c, 13.5 along a and 14.4 along b, with a harmonic mean of 10.7."]}, "run_times": {"this_property": ["r²SCAN single point with band energies, 13 runs (12 atoms, 270 k-points): from 10 s (bands at 88 k-points) to 33 s (bands at 883 k-points) on 16 vCPUs (AMD EPYC), summing to 4.9 min.", "BoltzTraP2, band interpolation and Boltzmann transport, 4 runs (12 atoms, 11 bands): from 4 s (216 irreducible k-points) to 11 s (1,368 irreducible k-points) on 4 vCPUs (Intel Xeon), summing to 25 s.", "BoltzTraP2, band interpolation and Boltzmann transport (12 atoms, 11 bands, 3,531 irreducible k-points): 52 s on 32 vCPUs (AMD EPYC).", "Together these used 1.8 vCPU-hours."]}}